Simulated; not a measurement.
{"formula": "YScAu2", "space_group": "P4/mmm", "property": "relaxed structure and formation energy", "method": {"name": "r²SCAN", "program": "our DFT code", "known_error": "On alloys and other crystals with few anions or none in our tests, it missed measured formation enthalpies by 0.05 eV per atom and volumes by 1.5% on average. Its competing phases and elements may have used any of our builds. Put on one zero, their energies agreed within 0.13 meV per atom in nine of ten, but about one magnetic run in fifty ended in another state."}, "notes": ["A learned potential took the relaxation's first steps, and DFT finished it. No distortion of lower symmetry was looked for, except any that an order of spins or orbitals brings, so the crystal may be unstable against one.", "The values with spin–orbit coupling rest on a further run, with no atom moved. All the others leave it out. In our tests on six compounds, our DFT code and VASP differed by 0.01 eV per atom on average in the coupling's effect on the formation energy.", "The hull is built from a list of measured and predicted phases of these elements, in the same method. Most of those were relaxed by a learned potential and then loosely by DFT, which in a few left the potential's cell as it was.", "In our tests the cohesive energies of 22 transition metals missed by 0.4 eV per atom on average, and a compound carries its elements' errors in proportion.", "The states at the Fermi level are averaged over about 0.1 eV.", "The formation energy is relative to hcp Y (ferromagnetic in r²SCAN, unlike the real metal; the moments lower that metal by about 40 meV per Y atom), hcp Sc (ferromagnetic in r²SCAN, unlike the real metal; the moments lower that metal by about 40 meV per Sc atom) and fcc Au.", "Our list of phases has no other structure of this formula, so none was compared."], "structure": {"cell": {"a": 3.463, "c": 7.049}, "sites": [["Y", "1a", 0, 0, 0], ["Sc", "1b", 0, 0, 0.5], ["Au", "2h", 0.5, 0.5, 0.2766]], "relaxed_in": "r²SCAN", "before_relaxation": {"source": "a calculated one from the Alexandria database", "space_group": "P4/mmm", "cell": {"a": 3.482, "c": 7.096}, "sites": [["Y", "1a", 0, 0, 0], ["Sc", "1b", 0, 0, 0.5], ["Au", "2h", 0.5, 0.5, 0.2748]]}}, "values": {"formation_energy_eV_per_atom": -0.88, "energy_above_hull_meV_per_atom": 28, "cohesive_energy_eV_per_atom": 4.63, "band_gap_eV": 0.0, "states_at_fermi_level_per_eV_per_atom": 0.6, "unenhanced_sommerfeld_coefficient_mJ_per_K2_per_mol_of_atoms": 1.41, "density_g_per_cm3": 10.37, "volume_Å3_per_atom": 21.13, "magnetic_order": "none", "formation_energy_with_spin_orbit_eV_per_atom": -0.915, "band_gap_with_spin_orbit_eV": 0.0, "states_at_fermi_level_with_spin_orbit_per_eV_per_atom": 0.56, "dimensions_of_bonding": 3, "is_polar": false, "nearest_neighbours_Å": {"Sc–Au": 2.91, "Y–Au": 3.13}, "neighbours": {"Y": "8 Au at 3.13 Å, 4 Y at 3.46 Å and 2 Sc at 3.52 Å", "Sc": "8 Au at 2.91 Å, 4 Sc at 3.46 Å and 2 Y at 3.52 Å", "Au": "4 Sc at 2.91 Å, 4 Y at 3.13 Å and 5 Au (1 at 3.15 and 4 at 3.46 Å)"}, "lowest_mixture_of_other_formulas": [{"formula": "YAu", "space_group": "Cmcm", "share_of_atoms": 0.5, "formation_energy_eV_per_atom": -0.957, "structure_is_from": "the Materials Project"}, {"formula": "ScAu", "space_group": "Cmcm", "share_of_atoms": 0.5, "formation_energy_eV_per_atom": -0.86, "structure_is_by_analogy": true}], "energy_above_that_mixture_meV_per_atom": 28}, "notes_on_the_results": {"notes": ["The ScAu in the mixture lies 5 meV per atom below a measured form, which is in space group Pm-3m (COD 1510291).", "No lower state came from starting with parallel or opposed spins."]}, "run_times": {"relaxation_and_ground_state": ["The learned potential PET-MAD, first guess at the structure, which DFT may not use (4 atoms): 13 s on 4 vCPUs (AMD EPYC).", "Our DFT code, r²SCAN single point, 11 runs: from 6 s (4 atoms, 384 k-points, light settings) to 17 s (8 atoms, 192 k-points, spin-polarised, light settings) on 4 vCPUs (AMD EPYC), summing to 1.8 min.", "Our DFT code, r²SCAN relaxation (4 atoms, 432 k-points, 5 steps): 11 s on 4 vCPUs (AMD EPYC).", "Our DFT code, r²SCAN relaxation (4 atoms, 2,560 k-points, 5 steps): 11 s on 16 vCPUs (AMD EPYC).", "Our DFT code, r²SCAN single point with band energies (4 atoms, 512 k-points, bands at 228 k-points): 12 s on 4 vCPUs (AMD EPYC).", "Our DFT code, r²SCAN single point with density of states (4 atoms, 1,600 k-points): 14 s on 4 vCPUs (AMD EPYC).", "Our DFT code, r²SCAN+SOC single point with density of states (4 atoms, 1,600 k-points): 14 s on 16 vCPUs (AMD EPYC).", "Together these used 17 vCPU-minutes."]}}